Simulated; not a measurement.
{"formula": "La8As3P4", "space_group": "C2/m", "property": "Bader charges", "method": {"name": "r²SCAN+rVV10, with Bader's analysis of the density", "program": "our DFT code", "known_error": "In our tests on over 100 crystals, our DFT code's and VASP's mean charges of an element differed by 0.01 e in the median, and by about 0.3 e at most, in perchlorates, where our DFT code's match a calculation with all the electrons."}, "notes": ["Sites are numbered by element in the order of the structure's list, and are given only where an element's atoms differ by 0.05 e or more.", "A Bader charge is not an oxidation state: in a salt it's usually smaller, and in an alloy it also counts how the atoms share the space.", "Our own script averages the atoms' charges, and gives any maximum of the density on a bond between two like atoms of a non-metal or metalloid to those atoms.", "Electrons between the atoms, as in an electride, count as an atom's unless the density has a maximum there."], "caution": "The crystal's structure or ground state is in some doubt; see the notes after the results.", "structure": {"cell": {"a": 12.138, "b": 12.141, "c": 8.574, "beta": 134.9}, "sites": [["La", "4g", 0, 0.2517, 0], ["La", "4h", 0, 0.2566, 0.5], ["La", "4i", 0.2584, 0, 0.5043], ["La", "4i", 0.2591, 0, 0.014], ["As", "2a", 0, 0, 0], ["As", "4e", 0.25, 0.25, 0], ["P", "2b", 0, 0.5, 0], ["P", "2d", 0, 0.5, 0.5], ["P", "4f", 0.25, 0.25, 0.5]], "relaxed_in": "r²SCAN+rVV10", "starting_structure": "a calculated one from the Alexandria database"}, "values": {"mean_charges_e": {"La": 1.58, "As": -1.74, "P": -1.79}, "charges_of_unlike_sites_e": {"La1": 1.66, "La2": 1.55, "La3": 1.56, "La4": 1.53}, "mean_basin_volumes_Å3": {"La": 25.2, "As": 35.5, "P": 33.3}, "electrons_outside_the_atoms_per_formula_unit": 0.22}, "ground_state": {"method": "r²SCAN+rVV10", "program": "our DFT code", "energy_above_hull_meV_per_atom": 20, "magnetic_order": "ferromagnetic", "kind_of_order_is_decided_in_this_method": false}, "notes_on_the_results": {"notes": ["The density has maxima away from the nuclei, whose 0.22 electrons per formula unit belong to no atom.", "The remaining notes are on the crystal's structure and ground state.", "The magnetic order is undecided, since a rougher run with opposed spins, which are slight within the atomic spheres, ended near or below parallel spins and wasn't followed up. DFT often gives a metal weak moments that the real one lacks, so this one's may not be real."]}, "run_times": {"this_property": ["Our DFT code, r²SCAN+rVV10 single point with Bader charges (15 atoms, 192 k-points, spin-polarised): 78 s on 16 vCPUs (AMD EPYC)."]}}